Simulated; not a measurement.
{"formula": "Na2O2", "space_group": "P-62m", "property": "electronic permittivity and Born charges", "method": {"name": "HSE06 perturbation theory, with the ions held, on the structure from r²SCAN", "program": "dft", "known_error": "In our tests of HSE06 on 19 crystals without moments, the electronic permittivity was typically 2% from the measured one, and at worst 35% too low."}, "notes": ["The indices and the reflectance, at normal incidence, hold well below the gap and above the vibrations, and the polarisability is by Clausius and Mossotti's relation. A single permittivity is a mean over directions, and the single index and the reflectance follow from the mean electronic permittivity. The principal indices are listed lowest first, and the birefringence is their spread.", "Tensors have x along a and y in the plane of a and b, and a Born tensor is that of the atom at its site's listed position, with a row for each direction of the field. An element's sites are numbered in the structure's order.", "The structure's stability wasn't tested in HSE06.", "The remaining notes are on the crystal's structure and ground state.", "The gap in r²SCAN is typically 20 to 30% too narrow, by our tests."], "values": {"electronic_permittivity": 2.29, "refractive_index": 1.51, "principal_refractive_indices": [1.452, 1.452, 1.627], "birefringence": 0.175, "reflectance_below_the_gap": 0.042, "electronic_polarisability_Å3_per_formula_unit": 3.48, "electronic_permittivity_tensor": [[2.11, 0, 0], [0, 2.11, 0], [0, 0, 2.65]], "born_charges_e": [{"site": "Na1", "mean": 0.97, "tensor": [[0.99, 0, 0], [0, 1.0, 0], [0, 0, 0.9]]}, {"site": "Na2", "mean": 1.04, "tensor": [[1.02, 0, 0], [0, 1.01, 0], [0, 0, 1.09]]}, {"site": "O1", "mean": -1.01, "tensor": [[-1.01, 0, 0], [0, -1.01, 0], [0, 0, -1.0]]}, {"site": "O2", "mean": -1.0}]}, "structure": {"cell": {"a": 6.156, "c": 4.435}, "sites": [["Na", "3f", 0.2999, 0, 0], ["Na", "3g", 0.6343, 0, 0.5], ["O", "2e", 0, 0, 0.3289], ["O", "4h", "1/3", "2/3", 0.1732]], "relaxed_in": "r²SCAN", "starting_structure": "a measured one from the Crystallography Open Database"}, "ground_state": {"method": "r²SCAN", "program": "dft", "energy_above_hull_meV_per_atom": 0, "magnetic_order": "none"}, "run_times": {"this_property": ["HSE06 single point (12 atoms, 36 k-points): 10 s on 16 vCPUs (AMD EPYC).", "HSE06 DFPT permittivity and Born charges with their ground state (12 atoms, 36 k-points, further k-points of its own for the field's response): 33 s on 16 vCPUs (AMD EPYC).", "Together these used 11 vCPU-minutes."]}}